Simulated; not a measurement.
{"formula": "Ba5AlRh2O11", "space_group": "Pnma", "property": "relaxed structure and formation energy", "method": {"name": "r²SCAN", "program": "dft", "known_error": "On oxides and halides in our tests, it missed measured formation enthalpies by 0.07 eV per atom and volumes by 1% on average. Its competing phases and elements may have used any of our builds. Put on one zero, their energies agreed within 0.13 meV per atom in nine of ten, but about one magnetic run in fifty ended in another state."}, "notes": ["A learned potential took the relaxation's first steps, and DFT finished it. No distortion of lower symmetry was looked for, except any that an order of spins or orbitals brings, so the crystal may be unstable against one.", "The hull is built from a list of measured and predicted phases of these elements, in the same method. Most of those were relaxed by a learned potential and then loosely by DFT, which in a few left the potential's cell as it was.", "In our tests the cohesive energies of 22 transition metals missed by 0.4 eV per atom on average, and a compound carries its elements' errors in proportion.", "A label such as Ba1 counts that element's sites, in the structure's order.", "The formation energy is relative to bcc Ba, fcc Al, fcc Rh and O₂ molecules.", "Our list of phases has no other structure of this formula, so none was compared.", "The calculation leaves out spin–orbit coupling, which is strong on Rh, and can change or remove the moments, and with them the order and any gap.", "r²SCAN can choose the wrong magnetic order, or give one to a crystal that really has none."], "caution": "Some of these results are doubtful; see the notes after them.", "structure": {"cell": {"a": 18.73, "b": 5.767, "c": 11.069}, "sites": [["Ba", "4c", 0.0275, 0.25, 0.1052], ["Ba", "4c", 0.069, 0.25, 0.4729], ["Ba", "4c", 0.2479, 0.25, 0.8759], ["Ba", "4c", 0.3263, 0.25, 0.5517], ["Ba", "4c", 0.362, 0.25, 0.1945], ["Al", "4c", 0.1886, 0.25, 0.2426], ["Rh", "4c", 0.0664, 0.25, 0.793], ["Rh", "4c", 0.4357, 0.25, 0.7971], ["O", "4c", 0.1504, 0.25, 0.6901], ["O", "4c", 0.2291, 0.25, 0.1009], ["O", "4c", 0.2495, 0.25, 0.3607], ["O", "4c", 0.408, 0.25, 0.9637], ["O", "4c", 0.4699, 0.25, 0.624], ["O", "8d", 0.014, 0.0203, 0.6815], ["O", "8d", 0.1011, 0.0158, 0.9], ["O", "8d", 0.1359, 0.5006, 0.2558]], "relaxed_in": "r²SCAN", "before_relaxation": {"source": "a guess, made by putting other elements into another crystal's structure, and relaxing or resizing it with learned potentials", "space_group": "Pnma", "cell": {"a": 18.719, "b": 5.768, "c": 11.096}, "sites": [["Ba", "4c", 0.0277, 0.25, 0.1042], ["Ba", "4c", 0.0675, 0.25, 0.4727], ["Ba", "4c", 0.2482, 0.25, 0.8727], ["Ba", "4c", 0.3274, 0.25, 0.5473], ["Ba", "4c", 0.3629, 0.25, 0.191], ["Al", "4c", 0.1891, 0.25, 0.2388], ["Rh", "4c", 0.0643, 0.25, 0.7924], ["Rh", "4c", 0.436, 0.25, 0.7946], ["O", "4c", 0.1488, 0.25, 0.6903], ["O", "4c", 0.2276, 0.25, 0.0955], ["O", "4c", 0.2519, 0.25, 0.3543], ["O", "4c", 0.4083, 0.25, 0.9613], ["O", "4c", 0.4687, 0.25, 0.6205], ["O", "8d", 0.0134, 0.0178, 0.68], ["O", "8d", 0.0991, 0.0127, 0.8967], ["O", "8d", 0.1365, 0.5009, 0.254]]}}, "values": {"formation_energy_eV_per_atom": -2.401, "energy_above_hull_meV_per_atom": 0, "cohesive_energy_eV_per_atom": 5.34, "band_gap_eV": 0.14, "gap_is_direct": true, "least_direct_gap_eV": 0.14, "density_g_per_cm3": 6.09, "volume_Å3_per_atom": 15.73, "magnetic_order": "ferromagnetic", "kind_of_order_is_decided_in_this_method": false, "net_moment_μB_per_formula_unit": 3.0, "dimensions_of_bonding": 3, "is_polar": false, "nearest_neighbours_Å": {"Al–O": 1.73, "Rh–O": 1.91, "Ba–O": 2.51}, "neighbours": {"Ba1": "11 O at 2.76 to 3.00 Å", "Ba2": "11 O (10 at 2.79 to 3.10 and 1 at 3.60 Å), 1 Al at 3.39 Å and 4 Rh (2 at 3.48, 1 at 3.54 and 1 at 3.57 Å)", "Ba3": "9 O at 2.51 to 3.15 Å", "Ba4": "9 O (8 at 2.56 to 3.11 and 1 at 3.63 Å), 1 Rh at 3.40 Å and 2 Al at 3.59 Å", "Ba5": "9 O at 2.70 to 2.89 Å", "Al": "4 O (1 at 1.73, 1 at 1.74 and 2 at 1.76 Å) [AlO₄ tetrahedron]", "Rh1 and Rh2": "6 O at 1.91 to 2.06 Å [RhO₆ octahedron, angles 80 to 95°]", "O1": "1 Rh at 1.94 Å and 5 Ba (4 at 2.75 to 2.89 and 1 at 3.63 Å)", "O2": "1 Al at 1.74 Å and 4 Ba (1 at 2.51, 1 at 2.70 and 2 at 3.11 Å)", "O3": "1 Al at 1.73 Å and 5 Ba (4 at 2.56 to 2.89 and 1 at 3.60 Å)", "O4 and O7": "1 Rh at 1.91 to 1.92 Å and 5 Ba at 2.65 to 3.15 Å", "O5 and O6": "2 Rh at 1.99 to 2.06 Å (81 to 82° apart) and 4 Ba at 2.76 to 2.93 Å", "O8": "1 Al at 1.76 Å, 1 Rh at 2.02 Å (Al–O–Rh 168°) and 4 Ba at 2.77 to 3.07 Å"}, "shortest_distances_of_other_pairs_Å": {"Rh–Rh": 2.64, "Ba–Al": 3.29, "Ba–Rh": 3.36, "Ba–Ba": 3.75, "Al–Rh": 3.75}, "lowest_mixture_of_other_formulas": [{"formula": "Ba5Rh2O9", "space_group": "P321", "share_of_atoms": 0.391, "formation_energy_eV_per_atom": -2.247, "structure_is_by_analogy": true}, {"formula": "Ba4Rh3O10", "space_group": "P2_1/c", "share_of_atoms": 0.32, "formation_energy_eV_per_atom": -2.0, "structure_is_by_analogy": true}, {"formula": "Ba3Al4O9", "space_group": "P-1", "share_of_atoms": 0.21, "formation_energy_eV_per_atom": -3.273, "structure_is_by_analogy": true}, {"formula": "BaO2", "space_group": "I4/mmm", "share_of_atoms": 0.079, "formation_energy_eV_per_atom": -2.087, "structure_is_from": "the Materials Project"}], "energy_above_that_mixture_meV_per_atom": -29}, "notes_on_the_results": {"notes": ["Through its 9 to 11 O, each Ba shares faces with 7 to 8 Ba, 0 to 1 Al and 1 to 5 Rh, edges with 1 to 3 Ba and 0 to 2 Al, and corners with 4 to 10 Ba, 0 to 1 Al and 0 to 4 Rh. Through its 4 O, Al shares a face with 1 Ba, edges with 6 Ba, and corners with 2 Ba and 2 Rh. Through its 6 O, Rh1 shares faces with 7 Ba and 1 Rh, and corners with 6 Ba. Through its 6 O, Rh2 shares faces with 7 Ba and 1 Rh, and corners with 4 Ba and 2 Al.", "The relaxed crystal is itself among the listed phases, one built by analogy with a form of Ba₅AlIr₂O₁₁.", "The magnetic order is undecided, since the lowest states are too close to rank with confidence.", "The band gap is direct, at a point near k = (0, 0.43, 0). Both edges of the gap belong to the minority spin. Here k is in the reciprocal axes of the conventional cell.", "Without a U, the gap in r²SCAN of a compound with moments on an open d shell can be several times too narrow."]}, "run_times": {"relaxation_and_ground_state": ["The learned potential PET-MAD, first guess at the structure, which DFT may not use (76 atoms): 29 s on 4 vCPUs (AMD EPYC).", "r²SCAN single point, 50 runs: from 14 s (76 atoms, 12 k-points, light settings) to 5.2 min (76 atoms, 36 k-points, spin-polarised) on 16 vCPUs, summing to 60 min.", "r²SCAN relaxation, 3 runs (76 atoms, 16 k-points, spin-polarised): from 65 s (8 steps) to 93 s (7 steps) on 16 vCPUs (AMD EPYC), summing to 4.1 min.", "r²SCAN single point, 4 runs (76 atoms, 12 k-points, spin-polarised, light settings): 3.0 to 12 min each on 16 vCPUs (AMD EPYC), summing to 28 min.", "r²SCAN single point with band energies, 3 runs (76 atoms, 36 k-points, spin-polarised): from 67 s (bands at 22 k-points) to 5.0 min (bands at 39 k-points) on 16 vCPUs, summing to 10 min.", "Together these used 27 vCPU-hours."]}}